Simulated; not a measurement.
{"formula": "Hf5P6", "space_group": "C2/m", "property": "orbital make-up of the electronic states", "method": {"name": "r²SCAN, with Löwdin's projections of the states", "program": "our DFT code", "known_error": "In our tests on 61 crystals, our DFT code and VASP agreed within 0.05 eV on a centre and 1 point on a share nine times in ten, but another choice of orbitals often changes a share by 10 to 60% of itself, and typically moves a centre by 0.1 eV, or by 0.3 for an early metal's d and 0.7 for a metal's p."}, "notes": ["Our DFT code projects the states on free atoms' orbitals, made orthogonal by Löwdin's method, and our own script averages over energy, so counts and shares are approximate.", "A shell's centre is the mean energy of the middle 80% of its filled states, over all its element's atoms, and its marks are the means around their 10% and 90% points. Its count includes its share of the bonds, so a formally empty shell has one too.", "Energies are from the Fermi level, and states are counted down to −17 eV. A shell may have gaps between its marks, so its centre is a mean and needn't be a level. Weight in a distant band can pull a mark far out, and the centre too.", "Densities of states are of both spins, and are converged to about 5%, except beside narrow peaks and in dips. Those at the Fermi level are averaged over about 0.1 eV, so beside a steep edge they take in its tail.", "The rest of the states lies in shells that aren't named, such as most elements' outer s, or in no orbital, as between the atoms. Most metals' empty p shells aren't projected on, so their neighbours' counts and shares take in part of that weight.", "These states are calculated without spin–orbit coupling, which would split Hf 5d."], "structure": {"cell": {"a": 6.372, "b": 11.036, "c": 6.376, "beta": 109.47}, "sites": [["Hf", "2a", 0, 0, 0], ["Hf", "4g", 0, 0.3346, 0], ["Hf", "4h", 0, 0.1661, 0.5], ["P", "4i", 0.2543, 0, 0.7452], ["P", "8j", 0.2463, 0.3361, 0.7465]], "relaxed_in": "r²SCAN", "starting_structure": "a calculated one from the Alexandria database"}, "values": {"filled_shells": {"Hf 5d": {"electrons_per_atom": 3.0, "centre_eV": null, "lower_mark_eV": null, "upper_mark_eV": -1.1}, "P 3p": {"electrons_per_atom": 3.8, "centre_eV": -3.56, "lower_mark_eV": -5.5, "upper_mark_eV": -1.6}}, "states_at_the_fermi_level_per_eV_per_atom": 0.29, "mean_states_per_eV_per_atom_in_ranges_from_the_fermi_level": {"−1.5 to 0 eV": 0.24, "−0.3 to 0 eV": 0.25, "0 to 0.3 eV": 0.33, "0 to 1.5 eV": 0.39}, "shares_at_the_fermi_level_percent": {"Hf 5d": 70, "P 3p": 23, "the rest": 7}, "states_at_the_fermi_level_per_eV_per_atom_of_its_element": {"Hf 5d": 0.44, "P 3p": 0.12}}, "ground_state": {"method": "r²SCAN", "program": "our DFT code", "energy_above_hull_meV_per_atom": 25, "magnetic_order": "none"}, "notes_on_the_results": {"notes": ["Part of Hf 5d lies far down, among the s bands, which pull its lower mark down to −9.6 eV, and can pull its centre too, which comes out at −3.89 eV, so neither is given as a value.", "Within 1.5 eV of the Fermi level the density of states, per eV and atom and averaged over about 0.1 eV, is highest (0.60) at +1.45 eV. Within 1.5 eV of the Fermi level it is lowest (0.16) at −0.80 eV."]}, "run_times": {"this_property": ["Our DFT code, r²SCAN single point with density of states (11 atoms, 294 k-points, 1,859-point k-mesh for the density of states): 57 s on 16 vCPUs (AMD EPYC)."]}}